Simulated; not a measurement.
{"series": "GaN with n Li on cation sites and 2n Ti on cation sites, in a cell of 48 formula units, stress-free", "what_changes": "the number n", "about": "These values are gathered from the members' own records, and the series may have further members that aren't given here. A pair of members is compared in the methods that have both. The methods disagree on it if two put it in opposite orders, each by more than any stated margin, and it's otherwise too close to tell if one is within that margin. Signs are counted likewise. A percentage is null where the mean size is within the margin. Agreement between methods doesn't show that they're right.", "quantities": [{"quantity": "the rock salt phase's energy over the wurtzite phase's, in meV per formula unit", "methods_and_checks": ["DFT, from structures that the learned potential PET-MAD proposed. Each semilocal functional has its own relaxations, and any other method is a single point on those of r²SCAN+rVV10. Rock salt's cations are always quasi-random. The nearest checks against measurements follow, for r²SCAN+rVV10. The dopant's share past which rock salt is lower than wurtzite, against where it first appears in films: 33% off on 4 values (mark 25%). This missed our marks. It's 49% against 35 to 40% in AlScN, 37% against 58% in ZnMgO, and 19% against 30% in AlCrN."], "members": [{"member": "n = 0 (Ga48N48)", "r²SCAN+rVV10": 891.3, "r²SCAN": 947.1, "PBEsol": 860.5, "LDA": 880.6, "HSE06": 955.1, "RPA@r²SCAN": 882.7}, {"member": "n = 1 (Ga45Ti2LiN48)", "r²SCAN+rVV10": 782.8, "r²SCAN": 838.0, "PBEsol": 751.5, "LDA": 765.5, "HSE06": 846.5}, {"member": "n = 2 (Ga42Ti4Li2N48)", "r²SCAN+rVV10": 693.1, "r²SCAN": 747.5, "PBEsol": 661.8, "LDA": 670.7, "HSE06": 757.0}, {"member": "n = 4 (Ga36Ti8Li4N48)", "r²SCAN+rVV10": 505.1, "r²SCAN": 558.5, "PBEsol": 475.3, "LDA": 473.6, "HSE06": 567.2}, {"member": "n = 6 (Ga30Ti12Li6N48)", "r²SCAN+rVV10": 355.4, "r²SCAN": 407.3, "PBEsol": 328.0, "LDA": 316.6, "HSE06": 415.2}], "agreement": {"margin": 2.0, "all methods": {"on_each_member's_sign": {"agree": 5, "disagree": 0}, "on_each_pair's_order": {"agree": 10, "disagree": 0}}, "r²SCAN against r²SCAN+rVV10": {"on_each_member's_sign": {"agree": 5, "disagree": 0}, "on_each_pair's_order": {"agree": 10, "disagree": 0}, "mean_difference": 54.1, "mean_absolute_difference_as_percent_of_the_mean_size": 8.4, "mean_absolute_difference_in_changes_between_members_as_percent_of_their_mean_size": 0.7}, "PBEsol against r²SCAN+rVV10": {"on_each_member's_sign": {"agree": 5, "disagree": 0}, "on_each_pair's_order": {"agree": 10, "disagree": 0}, "mean_difference": -30.1, "mean_absolute_difference_as_percent_of_the_mean_size": 4.7, "mean_absolute_difference_in_changes_between_members_as_percent_of_their_mean_size": 0.7}, "LDA against r²SCAN+rVV10": {"on_each_member's_sign": {"agree": 5, "disagree": 0}, "on_each_pair's_order": {"agree": 10, "disagree": 0}, "mean_difference": -24.1, "mean_absolute_difference_as_percent_of_the_mean_size": 3.7, "mean_absolute_difference_in_changes_between_members_as_percent_of_their_mean_size": 5.2}, "HSE06 against r²SCAN+rVV10": {"on_each_member's_sign": {"agree": 5, "disagree": 0}, "on_each_pair's_order": {"agree": 10, "disagree": 0}, "mean_difference": 62.7, "mean_absolute_difference_as_percent_of_the_mean_size": 9.7, "mean_absolute_difference_in_changes_between_members_as_percent_of_their_mean_size": 0.7}}}, {"quantity": "the wurtzite phase's gap, in eV", "methods_and_checks": ["DFT, from structures that the learned potential PET-MAD proposed. Each semilocal functional has its own relaxations, and any other method is a single point on those of r²SCAN+rVV10. The gap counts a defect's level. The nearest checks against measurements follow. The HSE06 gap, against AlScN, AlBN, AlYN and ZnMgO films: 12% off on 13 values (mark 10%); the changes are 39% off; 7 of 8 go the right way. This missed our marks."], "members": [{"member": "n = 0 (Ga48N48)", "r²SCAN+rVV10": 2.37, "r²SCAN": 2.36, "PBEsol": 1.89, "LDA": 2.13, "HSE06": 3.26, "G₀W₀@r²SCAN": 3.6}, {"member": "n = 1 (Ga45Ti2LiN48)", "r²SCAN+rVV10": 2.01, "r²SCAN": 2.0, "PBEsol": 1.54, "LDA": 1.76, "HSE06": 2.91}, {"member": "n = 2 (Ga42Ti4Li2N48)", "r²SCAN+rVV10": 2.07, "r²SCAN": 2.06, "PBEsol": 1.62, "LDA": 1.8, "HSE06": 2.96}, {"member": "n = 4 (Ga36Ti8Li4N48)", "r²SCAN+rVV10": 1.32, "r²SCAN": 1.34, "PBEsol": 1.07, "LDA": 1.03, "HSE06": 2.14}, {"member": "n = 6 (Ga30Ti12Li6N48)", "r²SCAN+rVV10": 1.5, "r²SCAN": 1.5, "PBEsol": 1.25, "LDA": 1.23, "HSE06": 2.32}], "agreement": {"margin": 0.03, "all methods": {"on_each_member's_sign": {"agree": 5, "disagree": 0}, "on_each_pair's_order": {"agree": 10, "disagree": 0}}, "r²SCAN against r²SCAN+rVV10": {"on_each_member's_sign": {"agree": 5, "disagree": 0}, "on_each_pair's_order": {"agree": 10, "disagree": 0}, "mean_difference": -0.002, "mean_absolute_difference_as_percent_of_the_mean_size": 0.5, "mean_absolute_difference_in_changes_between_members_as_percent_of_their_mean_size": 2.6}, "PBEsol against r²SCAN+rVV10": {"on_each_member's_sign": {"agree": 5, "disagree": 0}, "on_each_pair's_order": {"agree": 10, "disagree": 0}, "mean_difference": -0.38, "mean_absolute_difference_as_percent_of_the_mean_size": 20.5, "mean_absolute_difference_in_changes_between_members_as_percent_of_their_mean_size": 25.5}, "LDA against r²SCAN+rVV10": {"on_each_member's_sign": {"agree": 5, "disagree": 0}, "on_each_pair's_order": {"agree": 10, "disagree": 0}, "mean_difference": -0.264, "mean_absolute_difference_as_percent_of_the_mean_size": 14.2, "mean_absolute_difference_in_changes_between_members_as_percent_of_their_mean_size": 4.5}, "HSE06 against r²SCAN+rVV10": {"on_each_member's_sign": {"agree": 5, "disagree": 0}, "on_each_pair's_order": {"agree": 10, "disagree": 0}, "mean_difference": 0.864, "mean_absolute_difference_as_percent_of_the_mean_size": 46.6, "mean_absolute_difference_in_changes_between_members_as_percent_of_their_mean_size": 8.6}}}, {"quantity": "the barrier to uniform reversal by the layered hexagonal structure, in meV per formula unit", "methods_and_checks": ["DFT, from structures that the learned potential PET-MAD proposed. Each semilocal functional has its own relaxations, and any other method is a single point on those of r²SCAN+rVV10. A barrier is its top over the starting state, so it leaves out the larger climb from any lower structure on the way. Barriers have no measured values. The nearest checks against measurements follow, for r²SCAN+rVV10. The steepest slope of a uniform reversal's energy against its polarisation, in stress-free cells, against alloy films' coercive fields: 4.0 times as large on 9 values (mark 50%). This missed our marks. In clamped AlScN it's 6 times. Films switch by nuclei and moving walls. That slope's relative changes, against those of coercive fields: the changes are 39% off; 12 of 14 go the right way. This met our marks."], "members": [{"member": "n = 0 (Ga48N48)", "r²SCAN+rVV10": 490.2, "r²SCAN": 495.4, "PBEsol": 468.1, "LDA": 487.0, "HSE06": 489.7, "RPA@r²SCAN": 488.3}, {"member": "n = 1 (Ga45Ti2LiN48)", "r²SCAN+rVV10": 418.9, "r²SCAN": 425.2, "PBEsol": 397.4, "LDA": 412.0, "HSE06": 420.8}, {"member": "n = 2 (Ga42Ti4Li2N48)", "r²SCAN+rVV10": 374.8, "r²SCAN": 382.5, "PBEsol": 353.3, "LDA": 364.5, "HSE06": 379.4}, {"member": "n = 4 (Ga36Ti8Li4N48)", "r²SCAN+rVV10": 284.7, "r²SCAN": 295.0, "PBEsol": 264.5, "LDA": 268.1, "HSE06": 294.7}, {"member": "n = 6 (Ga30Ti12Li6N48)", "r²SCAN+rVV10": 171.0, "r²SCAN": 181.8, "PBEsol": 154.9, "LDA": 152.5, "HSE06": 180.5}], "agreement": {"margin": 2.0, "all methods": {"on_each_member's_sign": {"agree": 5, "disagree": 0}, "on_each_pair's_order": {"agree": 10, "disagree": 0}}, "r²SCAN against r²SCAN+rVV10": {"on_each_member's_sign": {"agree": 5, "disagree": 0}, "on_each_pair's_order": {"agree": 10, "disagree": 0}, "mean_difference": 8.06, "mean_absolute_difference_as_percent_of_the_mean_size": 2.3, "mean_absolute_difference_in_changes_between_members_as_percent_of_their_mean_size": 2.0}, "PBEsol against r²SCAN+rVV10": {"on_each_member's_sign": {"agree": 5, "disagree": 0}, "on_each_pair's_order": {"agree": 10, "disagree": 0}, "mean_difference": -20.3, "mean_absolute_difference_as_percent_of_the_mean_size": 5.8, "mean_absolute_difference_in_changes_between_members_as_percent_of_their_mean_size": 1.7}, "LDA against r²SCAN+rVV10": {"on_each_member's_sign": {"agree": 5, "disagree": 0}, "on_each_pair's_order": {"agree": 10, "disagree": 0}, "mean_difference": -11.1, "mean_absolute_difference_as_percent_of_the_mean_size": 3.2, "mean_absolute_difference_in_changes_between_members_as_percent_of_their_mean_size": 5.2}, "HSE06 against r²SCAN+rVV10": {"on_each_member's_sign": {"agree": 5, "disagree": 0}, "on_each_pair's_order": {"agree": 10, "disagree": 0}, "mean_difference": 5.1, "mean_absolute_difference_as_percent_of_the_mean_size": 1.5, "mean_absolute_difference_in_changes_between_members_as_percent_of_their_mean_size": 3.7}}}, {"quantity": "the barrier on the lowest free path found, in meV per formula unit", "methods_and_checks": ["DFT, from structures that the learned potential PET-MAD proposed. Each semilocal functional has its own relaxations, and any other method is a single point on those of r²SCAN+rVV10. A barrier is its top over the starting state, so it leaves out the larger climb from any lower structure on the way. On a free path the rows of atoms needn't reverse in step, so its barrier depends on the cell's size. The main method is r²SCAN+rVV10. The other methods have only the saddle that is highest in the main one. Barriers have no measured values. The nearest checks against measurements follow, for r²SCAN+rVV10. The steepest slope of a uniform reversal's energy against its polarisation, in stress-free cells, against alloy films' coercive fields: 4.0 times as large on 9 values (mark 50%). This missed our marks. In clamped AlScN it's 6 times. Films switch by nuclei and moving walls. That slope's relative changes, against those of coercive fields: the changes are 39% off; 12 of 14 go the right way. This met our marks."], "members": [{"member": "n = 0 (Ga48N48)", "r²SCAN+rVV10": 126.2, "r²SCAN": 120.0, "PBEsol": 118.5, "LDA": 126.6, "HSE06": 116.4}, {"member": "n = 1 (Ga45Ti2LiN48)", "r²SCAN+rVV10": 111.8, "r²SCAN": 106.0, "PBEsol": 104.5, "LDA": 111.4, "HSE06": 102.5}, {"member": "n = 2 (Ga42Ti4Li2N48)", "r²SCAN+rVV10": 93.2, "r²SCAN": 87.4, "PBEsol": 86.6, "LDA": 93.1, "HSE06": 83.4}, {"member": "n = 4 (Ga36Ti8Li4N48)", "r²SCAN+rVV10": 81.1, "r²SCAN": 76.5, "PBEsol": 74.4, "LDA": 78.8, "HSE06": 73.4}, {"member": "n = 6 (Ga30Ti12Li6N48)", "r²SCAN+rVV10": 65.1, "r²SCAN": 59.9, "PBEsol": 58.8, "LDA": 63.7, "HSE06": 55.0}], "agreement": {"margin": 2.0, "all methods": {"on_each_member's_sign": {"agree": 5, "disagree": 0}, "on_each_pair's_order": {"agree": 10, "disagree": 0}}, "r²SCAN against r²SCAN+rVV10": {"on_each_member's_sign": {"agree": 5, "disagree": 0}, "on_each_pair's_order": {"agree": 10, "disagree": 0}, "mean_difference": -5.52, "mean_absolute_difference_as_percent_of_the_mean_size": 5.8, "mean_absolute_difference_in_changes_between_members_as_percent_of_their_mean_size": 2.5}, "PBEsol against r²SCAN+rVV10": {"on_each_member's_sign": {"agree": 5, "disagree": 0}, "on_each_pair's_order": {"agree": 10, "disagree": 0}, "mean_difference": -6.92, "mean_absolute_difference_as_percent_of_the_mean_size": 7.2, "mean_absolute_difference_in_changes_between_members_as_percent_of_their_mean_size": 2.3}, "LDA against r²SCAN+rVV10": {"on_each_member's_sign": {"agree": 5, "disagree": 0}, "on_each_pair's_order": {"agree": 10, "disagree": 0}, "mean_difference": -0.76, "mean_absolute_difference_as_percent_of_the_mean_size": 1.0, "mean_absolute_difference_in_changes_between_members_as_percent_of_their_mean_size": 4.4}, "HSE06 against r²SCAN+rVV10": {"on_each_member's_sign": {"agree": 5, "disagree": 0}, "on_each_pair's_order": {"agree": 10, "disagree": 0}, "mean_difference": -9.34, "mean_absolute_difference_as_percent_of_the_mean_size": 9.8, "mean_absolute_difference_in_changes_between_members_as_percent_of_their_mean_size": 3.5}}}, {"quantity": "the polarisation that reverses by the layered hexagonal structure, in μC/cm²", "methods_and_checks": ["DFT, from structures that the learned potential PET-MAD proposed. Each semilocal functional has its own relaxations, and any other method is a single point on those of r²SCAN+rVV10. The nearest checks against measurements follow, for r²SCAN+rVV10. The polarisation, against the remanent one of AlScN, AlBN, AlYN, AlGdN, GaScN and ZnMgO films: 7% off on 15 values (mark 10%); the changes are 37% off; 6 of 6 go the right way. This met our marks."], "members": [{"member": "n = 0 (Ga48N48)", "r²SCAN+rVV10": 134.2, "r²SCAN": 133.5, "PBEsol": 133.7, "LDA": 136.6}, {"member": "n = 1 (Ga45Ti2LiN48)", "r²SCAN+rVV10": 133.1, "r²SCAN": 132.5, "PBEsol": 132.8, "LDA": 135.6}, {"member": "n = 2 (Ga42Ti4Li2N48)", "r²SCAN+rVV10": 132.1, "r²SCAN": 131.4, "PBEsol": 131.7, "LDA": 134.4}, {"member": "n = 4 (Ga36Ti8Li4N48)", "r²SCAN+rVV10": 131.2, "r²SCAN": 130.8, "PBEsol": 131.0, "LDA": 133.5}, {"member": "n = 6 (Ga30Ti12Li6N48)", "r²SCAN+rVV10": 122.4, "r²SCAN": 122.2, "PBEsol": 122.0, "LDA": 124.1}], "agreement": {"margin": 0.3, "all methods": {"on_each_member's_sign": {"agree": 5, "disagree": 0}, "on_each_pair's_order": {"agree": 10, "disagree": 0}}, "r²SCAN against r²SCAN+rVV10": {"on_each_member's_sign": {"agree": 5, "disagree": 0}, "on_each_pair's_order": {"agree": 10, "disagree": 0}, "mean_difference": -0.52, "mean_absolute_difference_as_percent_of_the_mean_size": 0.4, "mean_absolute_difference_in_changes_between_members_as_percent_of_their_mean_size": 5.1}, "PBEsol against r²SCAN+rVV10": {"on_each_member's_sign": {"agree": 5, "disagree": 0}, "on_each_pair's_order": {"agree": 10, "disagree": 0}, "mean_difference": -0.36, "mean_absolute_difference_as_percent_of_the_mean_size": 0.3, "mean_absolute_difference_in_changes_between_members_as_percent_of_their_mean_size": 2.7}, "LDA against r²SCAN+rVV10": {"on_each_member's_sign": {"agree": 5, "disagree": 0}, "on_each_pair's_order": {"agree": 10, "disagree": 0}, "mean_difference": 2.24, "mean_absolute_difference_as_percent_of_the_mean_size": 1.7, "mean_absolute_difference_in_changes_between_members_as_percent_of_their_mean_size": 6.7}}}]}